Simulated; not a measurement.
{"material": "amorphous C₅₀Si₃₀H₁₄B₆ at 2.181 g/cm³", "nominal_atomic_percent": {"B": 6.0, "C": 50.0, "H": 14.0, "Si": 30.0}, "how_its_cells_were_made": "Learned potentials (NEPs) cooled 6 melts of about 110 atoms (starting temperature 3500 to 3900 K) at 7.6 to 34 K/ps, at the stated density. Of several coolings of each, the amorphous one of lowest energy was annealed by the learned potential PET-MAD. The amorphous ones were 6 from the NEP fitted to PBEsol. VASP, in r²SCAN+rVV10 without spin, then relaxed each glass's atoms at 0 K. Springs hindered gas molecules from forming while it was hot. The density is an input. So fast a quench leaves far more dangling bonds than a real film has, and the composition may really crystallise or unmix.", "cell": "Number 1 of 6. One cell's values scatter about the glass's.", "atoms_in_the_cell": {"B": 7, "C": 55, "H": 15, "Si": 33}, "structure": {"method": "A learned potential's quench, last relaxed in r²SCAN+rVV10 by our DFT code.", "cubic_cell_side_angstrom": 10.851, "positions_angstrom": {"B": [[3.73, 1.28, 1.22], [1.45, 0.76, 7.24], [2.52, 4.49, 6.29], [0.33, 6.04, 7.21], [9.95, 6.66, 9.82], [1.44, 8.09, 6.13], [7.26, 2.52, 6.34]], "C": [[8.79, 6.07, 7.69], [2.32, 10.47, 6.22], [6.86, 3.69, 7.42], [9.16, 9.54, 2.3], [4.53, 9.54, 8.2], [4.67, 6.16, 8.0], [10.06, 0.5, 10.79], [1.95, 1.77, 8.34], [6.6, 10.71, 10.39], [7.86, 1.31, 7.27], [6.89, 2.56, 4.9], [5.01, 1.29, 8.25], [8.6, 8.3, 10.1], [9.06, 9.7, 5.5], [10.81, 3.68, 2.0], [2.42, 10.37, 3.24], [8.08, 6.8, 6.8], [2.68, 7.76, 7.04], [6.26, 9.93, 5.76], [0.49, 1.01, 0.33], [1.32, 5.33, 10.7], [9.97, 3.22, 8.27], [10.85, 0.42, 7.05], [1.97, 6.53, 9.95], [8.06, 6.1, 0.21], [1.65, 9.31, 3.95], [9.57, 1.69, 3.9], [7.99, 1.61, 2.02], [2.54, 2.18, 1.82], [10.1, 6.66, 8.27], [3.48, 0.07, 5.61], [1.31, 4.02, 10.27], [1.45, 8.63, 1.24], [1.51, 9.71, 9.2], [5.79, 5.44, 5.14], [8.11, 7.44, 4.21], [10.58, 6.77, 2.5], [3.58, 0.15, 4.13], [9.6, 0.11, 9.47], [1.48, 4.97, 7.37], [0.18, 7.24, 6.21], [10.74, 1.01, 3.96], [10.35, 8.05, 7.62], [1.4, 9.53, 5.39], [5.7, 8.42, 5.76], [4.63, 9.04, 2.09], [8.32, 4.56, 3.32], [3.44, 0.21, 0.06], [9.36, 5.72, 0.03], [5.13, 1.06, 1.81], [6.71, 10.38, 4.25], [3.78, 3.72, 6.77], [10.08, 8.08, 10.49], [7.67, 7.33, 10.39], [6.67, 2.76, 10.32]], "H": [[5.81, 3.45, 10.37], [5.39, 8.82, 1.33], [2.86, 6.73, 10.59], [4.86, 5.73, 4.65], [0.5, 3.79, 2.95], [2.91, 2.94, 2.52], [4.46, 8.16, 2.73], [5.21, 6.08, 8.96], [2.43, 4.84, 5.14], [3.68, 1.24, 3.97], [5.0, 8.35, 4.9], [5.71, 3.98, 2.84], [7.55, 3.38, 10.51], [7.39, 5.68, 0.96], [6.62, 7.58, 10.25]], "Si": [[1.37, 7.75, 2.93], [2.97, 9.7, 1.47], [7.81, 10.31, 6.84], [7.97, 9.96, 9.39], [8.22, 9.24, 3.87], [4.92, 10.73, 9.62], [9.01, 6.19, 3.36], [6.63, 4.15, 4.02], [10.78, 5.37, 1.2], [9.32, 7.94, 5.99], [4.61, 7.9, 7.24], [1.88, 0.53, 9.93], [5.19, 10.55, 3.11], [2.71, 6.23, 8.18], [1.1, 8.24, 10.31], [4.95, 10.84, 6.85], [10.31, 8.4, 1.49], [6.61, 1.35, 0.7], [1.29, 0.95, 2.66], [10.64, 10.57, 5.36], [0.96, 3.51, 8.51], [2.73, 9.39, 7.87], [9.58, 1.46, 7.97], [6.62, 2.17, 8.51], [6.84, 6.93, 5.44], [3.62, 2.39, 7.87], [10.72, 9.78, 8.32], [9.0, 0.2, 1.47], [1.05, 2.78, 0.81], [8.56, 4.26, 7.9], [5.34, 4.72, 6.83], [7.66, 1.24, 3.95], [9.16, 3.08, 2.67]]}}, "density": {"method": "It's an input.", "g_per_cm3": 2.18}, "pressure": {"method": "The static pressure at that density, in r²SCAN+rVV10 by our DFT code.", "known_error": "It was within 1.5 GPa of VASP's in 19 films. It depends on the quench, and isn't a prediction of a deposited film's stress.", "gpa": -3.7}, "thermal_conductivity": {"method": "Calculated by the harmonic theory of Allen and Feldman, in r²SCAN+rVV10 without spin, by our plane-wave PAW DFT code. That relaxed the cell's atoms again at its volume, to 0.003 eV/Å, and found its force constants by perturbation theory, at 500 eV and the k-point (¼, ¼, ¼). They were interpolated to 4×4×4 wavevectors. The long-ranged forces of the Born charges are left out in this cell, where the filled and empty levels at that k-point, which may be a defect's, lie within 0.5 eV, and the levels there are smeared by 0.05 eV. A mode's diffusivity sums its couplings to the others by the heat flux, and we gave that sum's delta function a Gaussian's standard deviation of 1.9 meV, which is four spacings of the lower half of the modes. The modes have Bose–Einstein statistics, and the structure is frozen at every temperature. Anharmonicity, the long free paths of sound waves, any electrons' heat and a film's interfaces are left out.", "known_error": "It failed its check, and can read far too low. For 17 films of silicon nitride, silicon and carbon at room temperature, it gave a median 0.7 of the measured value, and 0.4 to 1.0 for eight in ten. It told them apart no better than one constant does. Hydrogenated silicon came out at a third of the measured value, and a bulk diamond-like carbon at under a tenth. Three carbon films read 0.8 to 1.5 at room temperature, and 0.4 to 0.9 at 100 K.", "cautions": ["Some of these results are doubtful; see the notes after them."], "at_300_k_w_per_m_k": 0.921, "along_x_y_and_z_at_300_k_w_per_m_k": [0.922, 0.972, 0.867], "by_temperature_w_per_m_k": {"100 K": 0.375, "150 K": 0.586, "200 K": 0.738, "250 K": 0.845, "300 K": 0.921, "400 K": 1.02, "500 K": 1.07, "600 K": 1.1}, "notes_on_the_results": {"cautions": ["In this cell, halving or doubling the Gaussian changes the value at 100 K by 13%."]}}, "run_times": ["r²SCAN+rVV10 relaxation, perturbation theory and Allen–Feldman sums in our DFT code (110 atoms): 608 s on 16 vCPUs (AMD EPYC)."]}